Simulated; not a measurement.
{"formula": "AgGaO2", "space_group": "P6_3/mmc", "property": "surface energy and band edges", "of": {"face": "(1 0 -1 1)", "termination": "half a plane of Ga, with O at 0.63 Å beneath it as cut"}, "method": {"name": "r²SCAN on a slab, with HSE06 for the band edges that are marked so", "program": "dft", "known_error": "In our tests on ten faces, ionisation energies were on average 0.4 eV off in HSE06 and 0.8 in r²SCAN, and up to 1.1 and 1.7 too low (MgO), and seven faces' affinities 0.3 and 0.4 eV off on average, and up to 0.9 and 1.2; the surface energy is untested."}, "notes": ["The band edges are the crystal's own, and leave out the face's states in the gap.", "The cut leaves half of one plane on each side, and a face that ends in a whole plane can have very different values.", "The cut breaks 13.2 Ga–O (1.99 Å) bonds per nm², besides 10.6 Ag–Ag (2.98 Å) contacts, for the two new faces together.", "The slab is bare and stoichiometric. A learned potential (PET-OMat) chose its cut and starting positions, from which r²SCAN relaxed it, with its middle held. A reconstruction may have been missed.", "The remaining notes are on the crystal's structure and ground state.", "r²SCAN puts Cu's and Ag's filled d levels too high, so such a compound's gap is typically 0.8 to 1.5 eV too narrow, and can close."], "caution": "Some of these results are doubtful; see the notes after them.", "structure": {"cell": {"a": 2.984, "c": 12.418}, "sites": [["Ag", "2c", "1/3", "2/3", 0.25], ["Ga", "2a", 0, 0, 0], ["O", "4f", "1/3", "2/3", 0.0808]], "relaxed_in": "r²SCAN", "starting_structure": "a calculated one from the Open Quantum Materials Database", "slab": {"atoms": 112, "thickness_A": 17.7, "surface_cell": {"a": 5.97, "b": 12.77, "gamma": 83.3}}}, "values": {"surface_energy_J_per_m2": 1.28, "ionisation_energy_eV": 5.15, "electron_affinity_eV": 4.02, "ionisation_energy_hse06_eV": 5.66, "electron_affinity_hse06_eV": 3.6, "gap_at_face_eV": 1.02, "filled_surface_states_above_valence_top_eV": 0.11, "tensile_surface_stress_averaged_over_directions_N_per_m": 0.1, "outer_atoms_move_out_from_slab_middle_A": {"Ga": -0.53}}, "ground_state": {"method": "r²SCAN", "program": "dft", "energy_above_hull_meV_per_atom": 0, "magnetic_order": "none"}, "notes_on_the_results": {"notes": ["Another cut of this face, which the learned potential puts about as low or lower, wasn't calculated to the end or failed a check."]}, "run_times": {"this_property": ["The learned potential PET-OMat, first guess at the structure, which DFT may not use (8 atoms): 8 s on 4 vCPUs (AMD EPYC).", "The learned potential PET-OMat, screening and relaxations of candidate slabs, 3 runs (at most 128 atoms): from 85 s (1 face) to 7.3 min (13 faces) on 16 vCPUs, summing to 10 min.", "r²SCAN relaxation in a fixed cell, 6 runs (cell with vacuum): from 14 s (32 atoms, 12 k-points, 4 steps) to 92 s (112 atoms, 8 k-points, 5 steps) on 16 vCPUs (AMD EPYC), summing to 5.0 min.", "r²SCAN single point, 10 runs (cell with vacuum): from 14 s (88 atoms, 2 k-points) to 3.5 min (56 atoms, 95 k-points) on 16 vCPUs, summing to 11 min.", "r²SCAN single point, 6 runs: from 8 s (8 atoms, 140 k-points) to 78 s (8 atoms, 2,470 k-points) on 4 vCPUs, summing to 2.8 min.", "r²SCAN single point with band energies, 3 runs (cell with vacuum): from 40 s (48 atoms, 30 k-points, bands at 27 k-points) to 2.6 min (136 atoms, 6 k-points, bands at 14 k-points) on 16 vCPUs, summing to 5.5 min.", "r²SCAN single point with band energies, 2 runs (8 atoms, bands at 1 k-point): 5 s (243 k-points) and 5 s (98 k-points) on 4 vCPUs (Intel Xeon).", "HSE06 single point with band energies (8 atoms, 243 k-points, bands at 2 k-points): 17 s on 16 vCPUs (AMD EPYC).", "HSE06 single point with band energies (8 atoms, 243 k-points, bands at 1 k-point): 16 s on 16 vCPUs (AMD EPYC).", "HSE06 single point, 3 runs (cell with vacuum): from 69 s (32 atoms, 12 k-points) to 4.9 min (80 atoms, 6 k-points) on 16 vCPUs, summing to 7.9 min.", "Together these used 11 vCPU-hours.", "These runs were for 4 cuts of its faces together."]}}